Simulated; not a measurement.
{"formula": "MgTe", "space_group": "P6_3mc", "property": "the band gap in the modified Becke–Johnson potential, a semilocal stand-in for a hybrid", "method": {"name": "the mBJ potential, starting from the crystal as relaxed in r²SCAN+rVV10", "program": "VASP 6.6.1", "run_in": "mBJ", "in_general": "Tran and Blaha's potential (2009) is made for gaps. It is self-consistent on the ground state's structure and magnetic order, without spin–orbit coupling. In our tests against measured gaps, it erred by 0.2 eV without bias for 29 common s–p semiconductors, where r²SCAN was 0.55 too low. mBJ averaged 0.7 too low for wide-gap insulators, 0.4 for empty d shells and 1.3 for copper(I). Open d shells can be far off. VASP gives the potential and its levels, and our own scripts find the band edges.", "caveats": ["The authors of mBJ fitted its two parameters to the measured band gaps of 23 solids, and this crystal may have been among them."]}, "values": {"band_gap_in_mBJ_in_eV": 3.79, "excess_of_the_least_direct_gap_over_the_band_gap_in_mBJ_in_eV": 0}, "structure": {"cell": {"a": 4.559, "c": 7.426}, "sites": [["Mg", "2b", "1/3", "2/3", 0], ["Te", "2b", "1/3", "2/3", 0.3762]], "relaxed_in": "r²SCAN+rVV10", "starting_structure": "a measured one from the Crystallography Open Database"}, "notes_on_the_results": {"notes": ["Band gap in mBJ, by VASP, on the structure that r²SCAN+rVV10 gave: 3.79 eV, direct, at Γ.", "The potential's strength c, which follows from the cell's mean of |∇ρ|/ρ, is 1.20. Becke and Johnson's own potential has c = 1.", "Band gap in r²SCAN+rVV10 itself, by our DFT code in the ground state: 3.16 eV, direct, at Γ."]}, "run_times": {"this_calculation": ["VASP, mBJ ground state and band-edge search (4 atoms, 75 k-points): 54 s on 16 vCPUs (AMD EPYC)."]}}